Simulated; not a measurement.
{"formula": "Rb2Pt3S4", "space_group": "Fmmm", "property": "point defect", "of": {"defect": "O on S's site"}, "method": {"name": "HSE06 supercell at one k-point, with the atoms held where r²SCAN+rVV10 left them after a search in PBEsol, and corrected for its size", "program": "VASP 6.6.1, with our DFT code for the band gap and the permittivities, and pydefect 0.10.1 for the correction", "known_error": "This sort of defect wasn't checked systematically, but donors' levels deeper than 0.1 eV were 0.3 eV from measured ones on average, and anion vacancies' 0.5 eV; it binds localised holes less deeply than our study in r²SCAN, by up to 2 eV in the widest gaps."}, "notes": ["Charges from +2 to −2 were calculated, in a supercell of 54 atoms whose images lie 10.9 Å apart. There, at one mean-value k-point, away from Γ, VASP relaxed 15 defect structures with PBEsol, and then, with r²SCAN+rVV10, the best at each charge that the defect held. A relaxation stops, often at its first step in the second functional, once it is predicted to gain under 4 meV more in the first or 8 meV in the second, and that gain is counted. One that runs out of steps may have up to 50 meV left. The size correction (after Kumagai and Oba) uses a static permittivity of 6.9 to 10.1 by axis.", "An electron that might trap itself beside it wasn't sought. Only the nearest neighbours are listed, so longer bonds may be left out.", "The remaining notes are on the crystal's structure and ground state.", "The gap in r²SCAN+rVV10 is typically 20 to 30% too narrow, by our tests."], "caution": "Some of these results are doubtful; see the notes after them.", "structure": {"cell": {"a": 6.344, "b": 10.894, "c": 12.715}, "sites": [["Rb", "8i", 0, 0, 0.3479], ["Pt", "4a", 0, 0, 0], ["Pt", "8e", 0.25, 0.25, 0], ["S", "16m", 0, 0.1671, 0.1172]], "relaxed_in": "r²SCAN+rVV10", "starting_structure": "a measured one from the Crystallography Open Database"}, "values": {"host_band_gap_eV": 2.37, "stable_charges": [0], "transition_levels": []}, "ground_state": {"method": "r²SCAN+rVV10", "program": "our DFT code", "energy_above_hull_meV_per_atom": 16, "magnetic_order": "none"}, "notes_on_the_results": {"notes": ["VASP then ran HSE06 on five of the defect's structures and on the perfect cell, with the atoms held. Those are the states that were stable in r²SCAN or might become so, and the hybrid hasn't tested any other charge. The valence-band top is the perfect cell's highest level, moved by r²SCAN's step from its k-point to the true top, and the gap of 2.4 eV is HSE06's by our DFT code. These values leave out spin–orbit coupling, which narrows the ground state's gap by 0.02 eV.", "The defect is neutral at every Fermi level, with no level found in the gap. No positive state was found to be stable in the gap (though the crossing (+1/0) lies only 0.06 eV inside the valence band). No negative state was found to be stable in the gap (though the crossing (0/−1) lies only 0.06 eV inside the conduction band).", "Counting from the valence-band top, the study from r²SCAN+rVV10's energies, in the same gap, has (+1/0) at 0.09 eV; (0/−1) at 2.28 eV. That study's energy at a charge of +1 isn't plain r²SCAN's, whose self-interaction tends to spread a carrier. The trapped hole's energy is taken from its orbital, as calculated in the same structure without that carrier.", "At a charge of 0, it has 3 Pt at 2.14 Å, where S had 3 Pt at 2.36 Å, and lies 0.3 Å off the site.", "Another form of this crystal is 1 meV per atom lower, so this one may be unstable to a distortion that this supercell can't hold."]}, "run_times": {"this_property": ["Our DFT code, r²SCAN single point, 2 runs (9 atoms): 6 s (45 k-points) and 10 s (180 k-points) on 4 vCPUs (AMD EPYC).", "Our DFT code, r²SCAN single point with band energies, 3 runs (9 atoms, 45 k-points): from 6 s (bands at 15 k-points) to 13 s (bands at 60 k-points) on 4 vCPUs (AMD EPYC), summing to 27 s.", "Our DFT code, HSE06 single point with band energies (9 atoms, 45 k-points, bands at 6 k-points): 73 s on 16 vCPUs (Intel Xeon).", "Our DFT code, r²SCAN single point with band energies (9 atoms, 5×5×5 k-mesh, bands at 4 k-points): 12 s on 4 vCPUs (Intel Xeon).", "Our DFT code, r²SCAN DFPT Γ-point phonons, permittivity and Born charges with their ground state (9 atoms, 105 k-points, further k-points of its own for the field's response): 27 s on 16 vCPUs (AMD EPYC).", "pydefect, finite-size charge corrections, 22 runs: 2 to 4 s each on 4 vCPUs, summing to 65 s.", "Its runs, timed or not, include those on the perfect crystal, and the semilocal search for the defect's structures."]}}